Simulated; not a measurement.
{"formula": "Dy4RhIn", "space_group": "F-43m", "property": "plasma frequency and Fermi velocity", "method": {"name": "r²SCAN", "program": "Our DFT code and BoltzTraP2 26.3.1", "known_error": "In our tests on 28 metals, its plasma frequencies missed the measured ones by 13% in the median and were mostly too high, most of all in the magnets Fe and FeSn, at 1.7 and 2.6 times the measured."}, "notes": ["BoltzTraP2 interpolated the bands from 45 irreducible k-points. The sums over the Fermi surface are at 300 K, without spin–orbit coupling. The plasma frequency is Drude's, unscreened. All electrons are taken to have one mean free path λ, which isn't calculated. Correlations that make electrons heavier are left out.", "The remaining notes are on the crystal's structure and ground state.", "Dy is calculated as trivalent, with its 4f electrons held in the core, so their moment and levels are left out. Its PAW file is pslibrary's, regenerated with an added f projector that was set by agreement with VASP."], "values": {"plasma_frequency_eV": 1.31, "rms_fermi_velocity_1e5_m_per_s": 1.93, "resistivity_times_mean_free_path_1e-16_ohm_m2": 60.2}, "structure": {"cell": {"a": 13.578}, "sites": [["Dy", "16e", 0.0992, 0.0992, 0.0992], ["Dy", "24f", 0.3115, 0, 0], ["Dy", "24g", 0.5606, 0.25, 0.25], ["Rh", "16e", 0.8922, 0.8922, 0.8922], ["In", "16e", 0.3327, 0.3327, 0.3327]], "relaxed_in": "r²SCAN", "starting_structure": "a calculated one from the Materials Project"}, "ground_state": {"method": "r²SCAN", "program": "our DFT code", "energy_above_hull_meV_per_atom": 0, "magnetic_order_without_4f_moments": "none"}, "notes_on_the_results": {"notes": ["On their own k-mesh, these sums have 0.46 states per eV and atom at the Fermi level."]}, "run_times": {"this_property": ["Our DFT code, r²SCAN single point with band energies, 5 runs (24 atoms, 4×4×4 k-mesh): from 17 s (bands at 10 k-points) to 3.0 min (bands at 320 k-points) on 16 vCPUs (AMD EPYC), summing to 6.9 min.", "BoltzTraP2, band interpolation and Boltzmann transport, 3 runs (24 atoms, 12 bands): from 3 s (20 irreducible k-points) to 4 s (45 irreducible k-points) on 4 vCPUs (AMD EPYC), summing to 11 s.", "Together these used 1.9 vCPU-hours."]}}